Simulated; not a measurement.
{"formula": "C4H8AgNO3S2", "space_group": "P2_1/c", "property": "relaxed structure and formation energy", "method": {"name": "r²SCAN+rVV10", "program": "dft", "known_error": "On molecular and organic crystals with hydrogen in our tests, none with a Hubbard U, it put 14 formation energies 0.1 eV per atom below their measured enthalpies, and made volumes 5% too small, on average. Its competing phases and elements may have used any of our builds. Put on one zero, their energies agreed within 0.13 meV per atom in nine of ten, but about one magnetic run in fifty ended in another state."}, "notes": ["A learned potential took the relaxation's first steps, and DFT finished it. No distortion of lower symmetry was looked for, except any that an order of spins or orbitals brings, so the crystal may be unstable against one.", "The hull is built from a list of measured and predicted phases of these elements, in the same method. Most of those were relaxed by a learned potential and then loosely by DFT, which in a few left the potential's cell as it was.", "In our tests the cohesive energies of 22 transition metals missed by 0.4 eV per atom on average, and a compound carries its elements' errors in proportion.", "The formation energy leaves out zero-point energy, which matters with so much hydrogen.", "An organic compound can lie far above the hull and still keep, since its bonds change only over high barriers.", "The groups are judged by their atoms' distances, and leave out bonds to metals.", "A label such as C1 counts that element's sites, in the structure's order.", "The formation energy is relative to fcc Ag, graphite, O₂ molecules, N₂ molecules, H₂ molecules and orthorhombic S₈.", "Our list of phases has no other structure of this formula, so none was compared.", "r²SCAN+rVV10 puts Cu's and Ag's filled d levels too high, so such a compound's gap is typically 0.6 to 1.1 eV too narrow, and can close."], "values": {"formation_energy_eV_per_atom": -0.196, "energy_above_hull_meV_per_atom": 391, "cohesive_energy_eV_per_atom": 4.0, "band_gap_eV": 2.89, "gap_is_direct": true, "least_direct_gap_eV": 2.89, "density_g_per_cm3": 2.33, "volume_Å3_per_atom": 10.86, "magnetic_order": "none", "covalent_groups_of_non_metals_per_formula_unit": {"C4H8S2": 1, "NO3": 1}, "dimensions_of_bonding": 1, "is_polar": false, "nearest_neighbours_Å": {"C–H": 1.09, "O–N": 1.25, "C–S": 1.8, "Ag–S": 2.43}, "neighbours": {"Ag": "2 S at 2.43 Å, 2 O at 2.55 and 2.60 Å and 1 Ag at 2.89 Å [AgS₂O₂, with angles of 81 to 175°]", "C1 and C4": "2 H at 1.09 Å (109° apart), 1 C at 1.52 Å and 1 S at 1.82 Å (C–C–S 115°)", "C2": "2 H at 1.09 and 1.10 Å (107° apart) and 2 C at 1.52 Å (C–C–C 113°)", "C3": "2 H at 1.09 Å (111° apart) and 2 S at 1.80 Å (S–C–S 116°)", "O1 and O3": "1 N at 1.25 Å", "O2": "1 N at 1.27 Å and 2 Ag at 2.55 and 2.60 Å", "N": "3 O (2 at 1.25 and 1 at 1.27 Å)", "H1, H2, H3, H4, H5, H6, H7 and H8": "1 C at 1.09 to 1.10 Å", "S1 and S2": "2 C at 1.80 to 1.82 Å (100 to 101° apart) and 1 Ag at 2.43 Å"}, "lowest_mixture_of_other_formulas": [{"formula": "(NH4)2CO3·H2O", "space_group": "Pnma", "share_of_atoms": 0.298, "formation_energy_eV_per_atom": -0.855, "structure_is_from": "OQMD"}, {"formula": "H2O", "space_group": "R-3", "share_of_atoms": 0.263, "formation_energy_eV_per_atom": -1.067, "structure_is_from": "the Materials Project"}, {"formula": "C", "share_of_atoms": 0.193}, {"formula": "(NH4)2S5", "space_group": "P2_1/c", "share_of_atoms": 0.132, "formation_energy_eV_per_atom": -0.3, "structure_is_from": "the Materials Project"}, {"formula": "AgS2", "space_group": "Pa-3", "share_of_atoms": 0.07, "formation_energy_eV_per_atom": -0.093, "structure_is_by_analogy": true}, {"formula": "Ag2S", "space_group": "P2_1/c", "share_of_atoms": 0.044, "formation_energy_eV_per_atom": -0.107, "structure_is_from": "the Materials Project"}], "energy_above_that_mixture_meV_per_atom": 391}, "measured": ["Measured at 150 K: a = 6.862 Å, b = 7.902 Å, c = 17.361 Å and β = 113.16° (Brammer et al., Journal of the Chemical Society, Dalton Transactions, 2002; COD 7011872). The relaxed volume is 4.7% smaller. In the measured cell, the relaxed fractional coordinates put every atom but H within 0.12 Å of its measured place, and every H within 0.19 Å. A measured place of H is often rough, above all where it was found with X-rays, which hardly see H and put it too near the atom that it is bonded to.", "Measured: volume 11.59 Å³/atom (296 K, diffraction)."], "structure": {"cell": {"a": 6.729, "b": 7.774, "c": 17.143, "beta": 113.03}, "sites": [["Ag", "4e", 0.2166, 0.0128, 0.0027], ["C", "4e", 0.0162, 0.1716, 0.3552], ["C", "4e", 0.1448, 0.6327, 0.1053], ["C", "4e", 0.1774, 0.5093, 0.6985], ["C", "4e", 0.3655, 0.7112, 0.1537], ["O", "4e", 0.1857, 0.7168, 0.8738], ["O", "4e", 0.4678, 0.7168, 0.4867], ["O", "4e", 0.4916, 0.1643, 0.6209], ["N", "4e", 0.3864, 0.7201, 0.9124], ["H", "4e", 0.0457, 0.6286, 0.2108], ["H", "4e", 0.0822, 0.6746, 0.0389], ["H", "4e", 0.1702, 0.108, 0.3897], ["H", "4e", 0.1544, 0.1298, 0.1963], ["H", "4e", 0.1655, 0.493, 0.1059], ["H", "4e", 0.2443, 0.556, 0.7639], ["H", "4e", 0.428, 0.6729, 0.2204], ["H", "4e", 0.4795, 0.6721, 0.1263], ["S", "4e", 0.0861, 0.1027, 0.8552], ["S", "4e", 0.3714, 0.5553, 0.6529]], "relaxed_in": "r²SCAN+rVV10", "before_relaxation": {"source": "a measured one from the Crystallography Open Database", "space_group": "P2_1/c", "cell": {"a": 6.862, "b": 7.902, "c": 17.361, "beta": 113.16}, "sites": [["Ag", "4e", 0.2187, 0.014, 0.0031], ["C", "4e", 0.0107, 0.1723, 0.3556], ["C", "4e", 0.1476, 0.6351, 0.1055], ["C", "4e", 0.1736, 0.5111, 0.6967], ["C", "4e", 0.3636, 0.7149, 0.1537], ["O", "4e", 0.1872, 0.7167, 0.8787], ["O", "4e", 0.4684, 0.7096, 0.4871], ["O", "4e", 0.4998, 0.158, 0.617], ["N", "4e", 0.3846, 0.7198, 0.9153], ["H", "4e", 0.0495, 0.6327, 0.2033], ["H", "4e", 0.0909, 0.678, 0.0472], ["H", "4e", 0.1408, 0.1058, 0.3857], ["H", "4e", 0.1548, 0.113, 0.1974], ["H", "4e", 0.165, 0.511, 0.1034], ["H", "4e", 0.2318, 0.5505, 0.7556], ["H", "4e", 0.4158, 0.6765, 0.2127], ["H", "4e", 0.4641, 0.6731, 0.1299], ["S", "4e", 0.0836, 0.1068, 0.8568], ["S", "4e", 0.3652, 0.5548, 0.6523]]}}, "notes_on_the_results": {"notes": ["Through its 2 O and 2 S, Ag shares an edge with 1 Ag, and corners with 2 N. Through its 3 O, N shares corners with 2 Ag. That count leaves out C.", "The strongest bonds, judged by their lengths, form chains, and the shortest contact between those is O–H at 2.24 Å. Between atoms other than H it is C–O at 3.15 Å.", "No moments survive from a start with parallel spins.", "The band gap is direct, at Γ."]}, "run_times": {"relaxation_and_ground_state": ["The learned potential PET-MAD, first guess at the structure, which DFT may not use (76 atoms): 33 s on 4 vCPUs (AMD EPYC).", "r²SCAN+rVV10 single point (76 atoms, 12 k-points, spin-polarised): 18 s on 16 vCPUs (AMD EPYC).", "r²SCAN+rVV10 relaxation, 2 runs (76 atoms): 25 s (48 k-points, 2 steps) and 60 s (12 k-points, 14 steps) on 16 vCPUs (AMD EPYC).", "r²SCAN+rVV10 single point with band energies, 2 runs (76 atoms, 12 k-points): 10 s (bands at 5 k-points) and 22 s (bands at 26 k-points) on 16 vCPUs (AMD EPYC).", "Together these used 38 vCPU-minutes."]}}